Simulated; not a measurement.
{"formula": "Ti4CoBi2", "space_group": "I4/mcm", "property": "magnetic ground state among collinear orders", "method": {"name": "r²SCAN", "program": "dft", "known_error": "On metals with no moment on V to Ni or in an f shell in our tests, it told rightly whether a magnet has a net moment or is an antiferromagnet in 4 of 7, gave moments to 7 of 18 that have no magnetic order, and made weak magnets' moments several times too large. Its competing phases and elements may have used one too. Put on one zero, their energies agreed within 0.13 meV per atom in nine of ten, but about one magnetic run in fifty ended in another state."}, "notes": ["The moments are spins alone, and a site's is that within a sphere whose radius is about 0.4 of its atom's shortest bond.", "The values with spin–orbit coupling rest on a further run, with no atom moved and the spins started along c. All the others leave it out."], "caution": "Some of these results are doubtful; see the notes after them.", "values": {"magnetic_order": "antiferromagnetic", "kind_of_order_is_decided_in_this_method": false, "net_moment_μB_per_formula_unit": 0.0, "site_moments_μB": {"Ti": [0.4, -0.4]}, "with_spin_orbit": {"sizes_of_spin_moments_μB": {"Ti": 0.42}}, "without_it_on_the_same_k_points": {"sizes_of_spin_moments_μB": {"Ti": 0.4}}, "list_of_orders": [{"order": "the ground state's order (spins opposed in half of the Ti–Ti pairs at 2.96 Å)", "energy_meV_per_magnetic_atom": -2.7}, {"order": "spins opposed in half of the Co–Co pairs at 2.43 Å (0.2 μB on only half of the Ti and 0.2 μB on Co)", "energy_meV_per_magnetic_atom": -1.3}, {"order": "no moments", "energy_meV_per_magnetic_atom": 0}]}, "structure": {"cell": {"a": 10.568, "c": 4.858}, "sites": [["Ti", "16k", 0.0809, 0.1926, 0], ["Co", "4a", 0, 0, 0.25], ["Bi", "8h", 0.1411, 0.6411, 0]], "relaxed_in": "r²SCAN", "starting_structure": "a calculated one from the Materials Project"}, "ground_state": {"method": "r²SCAN", "program": "dft", "energy_above_hull_meV_per_atom": 0}, "notes_on_the_results": {"notes": ["By their coarse meshes of k-points, the list's energies can be several meV off.", "The magnetic order is undecided, since the lowest states are too close to rank with confidence. The values are for one of them. Spins are parallel out to 2.95 Å, and opposed in all of the Ti–Ti pairs at 2.97 Å and in all at 3.12 Å. DFT often gives a metal weak moments that the real one lacks, so this one's may not be real.", "This is the lowest state found from nine collinear starts. The list's distances and energies, per Ti, are from rougher runs with fewer k-points, on the structure relaxed from parallel spins. With the two compared states relaxed and with the full k-points, this state lies 3.9 meV per Ti below the state without moments.", "In its magnetic order, a distortion shifts atoms by up to 0.01 Å, which is averaged out in the structure that is given."]}}